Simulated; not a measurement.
{"material": "amorphous SiO₂/largely crystalline HfO₂ with an oxide layer of 50% Ga and 50% V", "family": "dipole layers between amorphous silica and largely crystalline hafnia", "design": {"dopant": "V", "codopant": "Ga", "share": 50}, "added_cations_1e14_per_cm2": {"Ga": 3.63, "V": 3.63}, "method": "Learned potentials made this structure. NEP89 quenched the two films, and PET-MAD relaxed them, and then, with every mass set to 25 u, melted the middle of the stack at 5000 K, held it at 3200 K for 4.5 ps, cooled it to 1400 K in 9 ps and then to 100 K, and relaxed it. r²SCAN at 500 eV (PAW, Γ point, dipole correction) then relaxed it for up to 12 steps, towards 0.12 eV/Å. Atoms tagged 0 stayed where the potentials put them, and those tagged 2 moved as one body. The undoped stacks' and crystalline oxides' values were calculated beforehand in the DFT code, with the same PAW files. A threshold shift is the vacuum step of a blank, which is the same stack with a layer of HfO₂, less this stack's.", "check_against_measurements": "This method missed its check: for six elements, differences between mean shifts were 0.32 V off, where 0.25 was allowed and predicting no change gives 0.44. That supports a large change's direction, and not its size. The other quantities are unchecked. No measured shift was compared for Ga. No measured shift was compared for V.", "limits": "There is no silicon channel, gate metal or fixed charge, and the layer was put at the interface by hand. The potentials have no explicit long-range electrostatics. PET-MAD's energies favour large dipoles more than r²SCAN's do, so it probably exaggerates differences between layers. The slab's free faces can set its gap. The melt's height is fixed by an assumed volume for each oxide, which the added thickness mostly repeats.", "note": "This is one small glass. Its step scatters from glass to glass by 0.6 to 1.2 V, depending on the layer, so only the mean of many is a prediction. A state's shares are as the DFT code divides it among the atoms, and another division would give other shares.", "zero_of_the_shifts": "The blank only adds HfO₂ to HfO₂, which should shift nothing, yet its vacuum step lies 0.26 ± 0.05 V from that of the stack with no layer, for an unknown cause. So the zero of these shifts is unsure by about that much, and those from the blank were mostly more negative than the measured ones. This layer's mean shift is negative from the blank and positive from the stack with no layer, so the calculation doesn't show which way it moves a threshold.", "threshold_shift_of_all_cells_V": {"mean": -0.063, "standard_error": 0.073, "cells": 124, "mean_from_the_stack_with_no_layer": 0.216}, "r2SCAN": {"vacuum_step_hafnia_less_silica_eV": -1.639, "slab_gap_eV": 2.267, "highest_filled_state_shares": {"O": 0.94, "Si": 0.0, "Hf": 0.05, "V": 0.0, "Ga": 0.0}, "lowest_empty_state_shares": {"O": 0.25, "Si": 0.0, "Hf": 0.03, "V": 0.71, "Ga": 0.0}, "threshold_shift_V": 0.046, "largest_force_left_eV_per_angstrom": 0.086, "dopants": {"Ga": {"effective_coordination_number": 3.61, "oxygen_bond_angstrom": 1.824, "share_of_its_oxygens_on_Si": 0.08, "share_of_its_oxygens_on_Hf": 0.38}, "V": {"effective_coordination_number": 4.01, "oxygen_bond_angstrom": 1.728, "share_of_its_oxygens_on_Si": 0.0, "share_of_its_oxygens_on_Hf": 0.65}}, "Si_O_Si_bridges": 47, "oxygens_on_one_Si": 2, "O_O_bonds": 0}, "structure_from_the_learned_potentials": {"cell_angstrom": [10.5, 10.5, 29.0], "elements": "O O O Si O O Si O O Si Si Si O O Si Si O Si O Si O Si Si Si O O Si O Si O O O Si Si O O Si O O Si O O Si O O O O O O O O O O Si O Si Si O O Si O O O O O O O O Si O O O O O O O Hf Hf Hf Hf Hf Hf O Hf O Hf O O O O Hf O Hf O O O Hf O O Hf O O O O O O Hf Hf O O O O Hf Hf O O O O O O O O O O Hf O O O O O Hf Hf Hf Hf O Hf O Hf O O O O O Hf O V O O O O V O O Ga V O V Ga Ga O O O O O O Ga O O", "tags": "100100001000001110111101111100100010100001000010111100110001100001110101211222212111111212221122221122111111212121212111212221212211222212121221111111111111111111111111", "positions_angstrom": [[1.24, 10.381, 12.588], [1.394, 6.51, 7.306], [8.62, 4.161, 5.049], [0.373, 6.622, 10.924], [8.257, 10.079, 8.588], [5.277, 7.773, 5.52], [3.845, 8.242, 6.088], [9.301, 0.424, 6.487], [5.408, 8.16, 10.078], [4.896, 7.31, 8.799], [1.675, 0.043, 8.674], [8.517, 4.153, 8.176], [9.757, 8.275, 7.22], [2.667, 0.768, 7.637], [8.41, 10.157, 10.213], [6.997, 2.419, 10.944], [5.644, 2.358, 11.839], [6.628, 7.547, 6.374], [4.134, 6.047, 9.545], [2.627, 0.067, 11.779], [4.035, 2.163, 9.768], [6.569, 7.848, 11.2], [4.367, 3.67, 6.091], [4.348, 8.066, 12.932], [9.937, 10.064, 10.75], [9.719, 5.641, 11.515], [8.234, 5.179, 11.053], [0.461, 7.909, 11.913], [2.022, 5.938, 5.923], [6.277, 7.185, 7.941], [7.792, 8.811, 10.848], [3.202, 4.806, 5.957], [3.911, 0.792, 6.626], [8.727, 9.536, 7.138], [6.519, 2.688, 9.4], [3.847, 7.892, 7.692], [10.49, 9.448, 12.159], [3.892, 2.138, 5.668], [4.679, 3.568, 7.681], [0.535, 7.675, 8.026], [0.061, 2.708, 6.217], [7.859, 3.665, 11.553], [7.195, 4.681, 5.719], [7.486, 8.92, 6.306], [1.434, 8.998, 8.27], [0.747, 5.16, 5.206], [9.462, 9.555, 13.403], [3.81, 9.864, 5.846], [10.487, 7.116, 9.437], [7.766, 0.996, 10.879], [5.929, 8.256, 12.614], [3.178, 1.562, 12.127], [7.202, 4.192, 7.257], [10.064, 4.243, 5.868], [7.085, 6.302, 11.296], [3.392, 5.705, 10.979], [5.148, 2.332, 8.609], [7.341, 6.294, 5.658], [0.371, 0.977, 8.473], [4.117, 2.608, 11.328], [2.3, 10.483, 10.18], [2.702, 7.331, 5.334], [9.688, 4.899, 7.319], [8.979, 2.593, 8.293], [5.714, 4.137, 5.241], [1.782, 5.836, 10.842], [3.714, 4.175, 11.441], [8.306, 5.026, 9.46], [9.943, 1.676, 7.341], [3.84, 6.735, 12.14], [5.21, 1.019, 7.622], [3.599, 9.393, 12.342], [9.963, 0.908, 23.951], [8.501, 6.127, 14.098], [10.029, 4.432, 20.286], [1.213, 3.301, 21.936], [2.966, 4.718, 22.417], [1.213, 2.055, 23.523], [8.219, 7.3, 23.527], [9.875, 5.771, 18.546], [6.465, 4.719, 22.416], [8.197, 2.946, 19.833], [3.946, 0.712, 18.091], [8.116, 8.438, 19.821], [1.312, 1.617, 18.479], [1.618, 8.785, 16.47], [9.962, 1.933, 14.988], [8.225, 8.549, 21.944], [0.87, 7.716, 15.006], [1.215, 5.828, 22.136], [9.966, 9.964, 22.429], [1.217, 8.55, 21.943], [1.24, 3.268, 19.8], [8.279, 4.418, 18.456], [9.969, 8.596, 23.906], [2.965, 8.598, 23.9], [8.214, 2.053, 23.522], [2.963, 3.351, 23.892], [2.938, 4.531, 20.24], [6.68, 5.689, 18.638], [9.964, 3.349, 23.897], [4.714, 0.58, 22.133], [9.922, 9.706, 20.175], [8.178, 9.82, 18.148], [6.409, 9.552, 20.329], [6.468, 1.926, 19.807], [4.887, 8.169, 19.857], [2.725, 5.96, 18.378], [4.716, 5.832, 22.128], [1.11, 4.643, 18.31], [6.462, 3.349, 23.887], [5.604, 8.71, 17.889], [2.963, 9.966, 22.426], [4.976, 7.296, 16.301], [2.97, 6.155, 23.945], [6.362, 4.436, 20.301], [8.217, 0.576, 22.137], [9.928, 7.159, 20.11], [3.034, 1.895, 20.264], [6.815, 8.491, 15.75], [2.964, 0.91, 23.948], [0.959, 7.169, 18.056], [1.212, 0.578, 22.138], [4.712, 3.306, 21.933], [6.464, 9.967, 22.425], [7.615, 3.424, 15.483], [6.466, 6.156, 23.944], [6.448, 5.887, 16.493], [8.22, 3.301, 21.935], [8.217, 5.829, 22.133], [10.041, 0.407, 18.461], [4.864, 3.05, 19.81], [4.713, 2.056, 23.517], [4.718, 7.302, 23.523], [9.965, 6.154, 23.949], [9.966, 4.716, 22.421], [9.864, 1.866, 19.947], [1.216, 7.301, 23.528], [6.542, 7.074, 20.196], [6.467, 8.598, 23.897], [1.385, 9.723, 18.468], [4.716, 8.554, 21.941], [6.462, 0.909, 23.946], [1.093, 8.258, 19.888], [3.087, 9.756, 20.27], [2.693, 0.605, 19.147], [5.706, 3.754, 17.899], [4.271, 7.797, 14.526], [2.859, 7.258, 19.946], [2.736, 10.167, 15.656], [4.318, 3.773, 16.849], [10.427, 10.04, 16.482], [9.598, 5.644, 16.432], [9.978, 6.678, 14.91], [8.555, 2.073, 15.916], [3.3, 3.383, 18.102], [6.791, 9.669, 16.899], [9.708, 0.001, 14.878], [3.983, 0.794, 16.144], [8.893, 1.975, 17.612], [3.755, 5.348, 16.403], [4.152, 2.545, 15.662], [7.979, 0.455, 15.581], [8.187, 7.032, 18.319], [4.768, 6.365, 18.566], [7.926, 5.245, 15.594], [3.201, 7.723, 17.163], [5.735, 0.375, 16.38]]}, "structure_after_r2SCAN": {"cell_angstrom": [10.5, 10.5, 29.0], "elements": "O O O Si O O Si O O Si Si Si O O Si Si O Si O Si O Si Si Si O O Si O Si O O O Si Si O O Si O O Si O O Si O O O O O O O O O O Si O Si Si O O Si O O O O O O O O Si O O O O O O O Hf Hf Hf Hf Hf Hf O Hf O Hf O O O O Hf O Hf O O O Hf O O Hf O O O O O O Hf Hf O O O O Hf Hf O O O O O O O O O O Hf O O O O O Hf Hf Hf Hf O Hf O Hf O O O O O Hf O V O O O O V O O Ga V O V Ga Ga O O O O O O Ga O O", "tags": "100100001000001110111101111100100010100001000010111100110001100001110101211222212111111212221122221122111111212121212111212221212211222212121221111111111111111111111111", "positions_angstrom": [[1.184, 10.399, 12.564], [1.394, 6.51, 7.306], [8.62, 4.161, 5.049], [0.344, 6.63, 10.912], [8.257, 10.079, 8.588], [5.277, 7.773, 5.52], [3.845, 8.242, 6.088], [9.301, 0.424, 6.487], [5.365, 8.186, 10.072], [4.896, 7.31, 8.799], [1.675, 0.043, 8.674], [8.517, 4.153, 8.176], [9.757, 8.275, 7.22], [2.667, 0.768, 7.637], [8.384, 10.165, 10.208], [6.978, 2.43, 10.948], [5.623, 2.358, 11.845], [6.628, 7.547, 6.374], [4.125, 6.039, 9.515], [2.568, 0.115, 11.76], [4.036, 2.148, 9.767], [6.515, 7.868, 11.202], [4.367, 3.67, 6.091], [4.231, 8.092, 12.837], [9.924, 10.043, 10.688], [9.664, 5.695, 11.536], [8.19, 5.204, 11.051], [0.458, 7.927, 11.887], [2.022, 5.938, 5.923], [6.277, 7.185, 7.941], [7.727, 8.852, 10.874], [3.202, 4.806, 5.957], [3.911, 0.792, 6.626], [8.727, 9.536, 7.138], [6.51, 2.698, 9.405], [3.847, 7.892, 7.692], [10.449, 9.458, 12.114], [3.892, 2.138, 5.668], [4.679, 3.568, 7.681], [0.535, 7.675, 8.026], [0.061, 2.708, 6.217], [7.822, 3.691, 11.558], [7.195, 4.681, 5.719], [7.486, 8.92, 6.306], [1.434, 8.998, 8.27], [0.747, 5.16, 5.206], [9.319, 9.588, 13.263], [3.81, 9.864, 5.846], [10.463, 7.115, 9.426], [7.768, 1.018, 10.884], [5.835, 8.218, 12.618], [3.13, 1.599, 12.13], [7.202, 4.192, 7.257], [10.064, 4.243, 5.868], [7.022, 6.32, 11.222], [3.346, 5.692, 10.921], [5.148, 2.332, 8.609], [7.341, 6.294, 5.658], [0.371, 0.977, 8.473], [4.1, 2.611, 11.319], [2.269, 10.522, 10.174], [2.702, 7.331, 5.334], [9.688, 4.899, 7.319], [8.979, 2.593, 8.293], [5.714, 4.137, 5.241], [1.73, 5.805, 10.805], [3.698, 4.179, 11.41], [8.318, 5.019, 9.467], [9.943, 1.676, 7.341], [3.757, 6.75, 12.062], [5.21, 1.019, 7.622], [3.57, 9.445, 12.24], [9.455, 1.022, 23.772], [8.097, 6.128, 13.913], [9.529, 4.545, 20.114], [0.705, 3.415, 21.756], [2.458, 4.832, 22.237], [0.705, 2.17, 23.344], [7.711, 7.414, 23.347], [9.381, 5.87, 18.384], [5.957, 4.833, 22.236], [7.668, 3.051, 19.674], [3.438, 0.822, 17.901], [7.614, 8.538, 19.644], [0.812, 1.719, 18.291], [1.151, 8.871, 16.32], [9.491, 2.018, 14.808], [7.717, 8.664, 21.764], [0.439, 7.717, 14.906], [0.707, 5.943, 21.957], [9.458, 10.078, 22.25], [0.709, 8.664, 21.764], [0.73, 3.368, 19.614], [7.783, 4.498, 18.286], [9.461, 8.711, 23.726], [2.457, 8.713, 23.72], [7.706, 2.167, 23.342], [2.455, 3.465, 23.712], [2.434, 4.648, 20.062], [6.191, 5.775, 18.475], [9.456, 3.463, 23.717], [4.206, 0.694, 21.953], [9.42, 9.82, 19.994], [7.681, 9.914, 17.972], [5.907, 9.661, 20.15], [5.944, 2.029, 19.634], [4.399, 8.273, 19.685], [2.239, 6.058, 18.217], [4.208, 5.947, 21.949], [0.614, 4.738, 18.134], [5.954, 3.464, 23.708], [5.125, 8.828, 17.72], [2.455, 10.081, 22.246], [4.528, 7.382, 16.191], [2.462, 6.27, 23.765], [5.864, 4.534, 20.128], [7.709, 0.691, 21.958], [9.429, 7.268, 19.948], [2.52, 2.008, 20.089], [6.366, 8.556, 15.604], [2.456, 1.024, 23.768], [0.465, 7.269, 17.898], [0.704, 0.692, 21.959], [4.204, 3.42, 21.753], [5.956, 10.082, 22.245], [7.106, 3.484, 15.276], [5.958, 6.27, 23.764], [5.981, 5.955, 16.327], [7.712, 3.415, 21.756], [7.709, 5.944, 21.953], [9.546, 0.512, 18.279], [4.35, 3.154, 19.63], [4.205, 2.17, 23.338], [4.21, 7.417, 23.343], [9.457, 6.268, 23.769], [9.458, 4.83, 22.241], [9.35, 1.986, 19.742], [0.708, 7.415, 23.348], [6.045, 7.18, 20.024], [5.959, 8.712, 23.717], [0.907, 9.833, 18.305], [4.208, 8.669, 21.761], [5.954, 1.024, 23.766], [0.593, 8.361, 19.716], [2.588, 9.878, 20.094], [2.192, 0.714, 18.966], [5.201, 3.85, 17.729], [3.934, 7.87, 14.403], [2.368, 7.372, 19.773], [2.259, 10.256, 15.494], [3.815, 3.87, 16.676], [9.948, 10.11, 16.339], [9.097, 5.709, 16.281], [9.55, 6.691, 14.758], [8.05, 2.128, 15.686], [2.801, 3.476, 17.937], [6.328, 9.763, 16.715], [9.289, 0.082, 14.717], [3.518, 0.885, 15.947], [8.37, 2.025, 17.378], [3.257, 5.447, 16.251], [3.657, 2.645, 15.482], [7.52, 0.49, 15.318], [7.691, 7.126, 18.152], [4.286, 6.469, 18.395], [7.442, 5.302, 15.416], [2.728, 7.824, 17.017], [5.274, 0.481, 16.195]]}, "run_times": ["melt and quench of 2 cells with the learned potential PET-MAD, 64 runs (168 atoms): 2,579 to 6,578 s each on 4 vCPUs (AMD EPYC, Intel Xeon).", "r²SCAN relaxation, 128 runs (168 atoms): 126 to 1,663 s each on 16 vCPUs (AMD EPYC, Intel Xeon).", "HSE06 single point, 4 runs (168 atoms): 616 to 1,709 s each on 16 vCPUs (AMD EPYC, Intel Xeon)."]}